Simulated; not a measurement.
{"property": "core-level binding energies and their shifts (XPS)", "surface": "bare Cu₂O(111)", "species": "SiMe2(NMe2)2 (bis(dimethylamino)dimethylsilane), adsorbed whole. 1 of its N is bonded to 1 Cu of the surface.", "structure_from": "r²SCAN+rVV10 in our DFT code relaxed it, after a search with a learned potential. It's the lowest structure found in which the adsorbate stays whole, and its reactions, which may lead lower, weren't searched for. In that functional it lies at -1.91 eV from the clean slab and the free adsorbate.", "series": ["Core levels after adsorption of SiMe2(NMe2)2 on bare oxides, changing the oxide"], "slab": "The slab was cut from the bulk crystal, with 4 trilayers, of which the lowest 2 are held. Its back is bare and relaxed. Here its cell has 32 O, 64 Cu, Si, 6 C, 18 H and 2 N in all, on 1.24 nm², which makes 0.81 of the added species per nm². This is the stoichiometric face, whose singly bonded Cu have sunk sideways, 1.6 Å from their sites, and move easily. A face without them may be more stable, and wasn't tried. The clean face is metastable, as a rearranged form of a slab of 96 atoms lies about 0.1 eV lower in r²SCAN+rVV10.", "definition": "A binding energy is the energy that takes one electron out of that atom's core shell, with the other electrons relaxed and the nuclei held, as in the main line of an X-ray photoelectron spectrum (XPS). It counts from the clean face's vacuum level, with the substrate's own lines held where they are on the clean face, as spectra are aligned in practice. A measured spectrum counts from the sample's Fermi level, and so lies several eV lower, so it's the distances between the lines here, the substrate's included, that compare with one. A shift is this line less the other, so that a positive one is a higher binding energy. Its initial-state part is the change in the depth of the shell's Kohn–Sham level without a hole, and its final-state part is the rest, which is negative where the hole is better screened. Satellites, multiplets and vibrations are left out.", "method": "Plane-wave PAW DFT in VASP 6.6.1, in r²SCAN, HSE06 and PBEsol, all on that one structure, with a cutoff of 450 eV, real-space projectors, Gaussian smearing of 0.05 eV, the Γ point, and the Coulomb kernel cut off across the vacuum. The PAW files are O, Cu, Si_GW, C, H and N_GW. Each energy is the difference of two self-consistent total energies, with and without the hole (ΔSCF). The hole is spherical and has no spin, and the rest of the core is frozen. The runs have no spin. The electron leaves the slab. Our own classical correction turns the thin slab, with a hole in every cell, into a thick solid with one hole. It treats the hole as a charge in a layered dielectric (after Komsa and Pasquarello, Phys. Rev. Lett. 110, 095505, 2013), whose permittivity is the slab's own answer to a field in r²SCAN. With a hole the bands' fillings are held, with few or no empty bands, so VASP's warnings of too few bands and of their order are expected. The energy is minimised until a step gains under 3 meV, or for at most 16 steps (twice, if those still gain over 30), in PBEsol from the ground state's orbitals, and then in each other functional from the last one's. That aims at the state which grows out of the ground state, though where the hole pulls an empty level down, electrons can drift into it. Charges are Bader's, from critic2, and count the hole's own. They're only a rough guide to a shift, since a hole makes its atom's basin swell, and the border between two atoms of one element moves easily. So a species' gain of Bader electrons overstates what the hole draws from the slab, most of all where its atom is bonded to the surface. A bond here is a distance within about 0.4 Å of the sum of two covalent radii.", "scale": "The calculation gives only differences, so each functional is made to match one measured line of each element, which no shift depends on: Si 2p3/2 at 107.1 eV in SiH4 gas (our estimate from the 107.3 eV that Ozaki et al., 2016 give for Si 2p, which we take for the doublet's centre); N 1s at 405.52 eV in NH3 gas (as given by Jana and Herbert, 2023); C 1s at 290.84 eV in CH4 gas (as given by Wang and Chong, 2025); Cu 2p3/2 at 932.7 eV from the Fermi level in copper (as given by the X-Ray Data Booklet), with HSE06 made to match r²SCAN on Cu(hfac)(vtms) gas instead; O 1s at 539.9 eV in H2O gas (as given by Ozaki et al., 2016). ", "known_errors": "Our lab check was on OH, water and small molecules on oxides, half of them on TiO₂. r²SCAN missed 14 measured shifts between two lines of one element in one sample by 0.30 eV on average, or 11% of their mean size (HSE06 by 0.31 eV and PBEsol by 0.29 eV), and by 1.1 at most, and had the right sign in 14 of the 14 of 0.2 eV or more. It missed 4 distances between lines of unlike elements by 0.34 eV on average, or 0.16% (HSE06 by 0.26 eV and PBEsol by 0.53 eV), and by 0.5 at most. That met our own marks. It had no case like this one, with such a species on this sort of substrate, so these values' errors may be larger. A transition metal's own line in a compound is less sure: r²SCAN missed 6 measured shifts of Ti, Cr, Fe and Co between gases by 0.45 eV on average, or 18% (HSE06 by 0.30 eV). The scale of Cu is set in a metallic crystal, and carries over to other materials less well. On such scales r²SCAN's binding energies of gases were off from measurements by -0.1 to +0.1 eV for Sn, -1.2 to -0.3 eV for Ti, -1.1 to -0.3 eV for Cr, +0.3 to +0.4 eV for Fe and +0.2 to +0.9 eV for Co (at most 0.3%), and no other element was tested. A distance between such a line and another element's has that error too, and shifts between like compounds should be surer. On the molecules by which we chose the PAW files, r²SCAN's shifts differed on average from those of all-electron PySCF, whose whole core relaxes, by 0.18 eV for Si (7%; 6 molecules; 0.11 eV in the final-state part alone), 0.04 eV for N (1%; 8 molecules; 0.02 eV in the final-state part alone), 0.05 eV for C (1%; 10 molecules; 0.03 eV in the final-state part alone), 0.09 eV for Cu (16%; 3 molecules; 0.10 eV in the final-state part alone) and 0.03 eV for O (2%; 8 molecules; 0.05 eV in the final-state part alone). In tests on a few insulators and semiconductors, a line moved by 0.03 eV on average and 0.16 at most with the holes twice as far apart, at the same coverage (21 holes, in PBEsol); by 0.03 eV on average and 0.10 at most with a thicker slab (9 holes, in PBEsol); by 0.01 eV on average and 0.08 at most with a finer k-mesh (15 holes, in PBEsol); by 0.03 eV on average and 0.13 at most with a cutoff of 600 eV and exact projectors (9 holes, in r²SCAN). Between our thin slabs of one compound, the distance of the substrate's own lines from each other varies by up to about 0.4 eV (0.7 in SrTiO₃). No shift of a surface species from a free molecule was checked against measurements, and such a one also has the error of the face's vacuum level. The lines are for this coverage, and include the field of the species in the other cells. In three PBEsol tests outside metals, a quarter of the coverage moved a line by 0.14 to 0.37 eV, or 14 to 27% of the species' change to the vacuum level. A line also depends on its structure: bonds 0.02 Å shorter moved one molecule's Hf 4f by 0.22 eV.", "substrate": {"about": "Its own lines are of a hole on one atom near the clean slab's middle, which is only 4 Å under its outermost atoms, moved by their initial-state shifts to the mean of that element's atoms there.", "binding_energy_eV": {"Cu 2p3/2": {"r²SCAN": 937.39, "HSE06": 937.46, "PBEsol": 937.4}, "O 1s": {"r²SCAN": 535.73, "HSE06": 535.67, "PBEsol": 536.01}}, "standard_deviation_of_those_atoms'_levels_in_r²SCAN_eV": {"Cu": 0.1, "O": 0.0}, "electronic_permittivity_in_the_slab's_middle_in_r²SCAN": 10.0, "change_of_the_vacuum_level_from_the_clean_face's_in_r²SCAN_eV": -1.36}, "lines": [{"line": "Si 2p3/2", "atom": "Si1", "which_is": "Si in SiMe2(NMe2)2, bonded to 2 N and 2 C", "atoms_like_it_with_itself": 1, "bond_lengths_ang": {"N": [1.73, 1.83], "C": [1.85, 1.87]}, "height_over_the_clean_face's_outermost_heavy_atom_ang": 2.8, "binding_energy_eV": {"r²SCAN": 106.65, "HSE06": 106.7, "PBEsol": 106.56}, "shifts": [{"from": "free SiMe2(NMe2)2's Si bonded to 2 N and 2 C", "eV": {"r²SCAN": 0.71, "HSE06": 0.72, "PBEsol": 0.66}, "initial-state_part_in_r²SCAN_eV": 1.99, "final-state_part_in_r²SCAN_eV": -1.28}], "in_r²SCAN": {"bader_charge_without_and_with_the_hole_e": [2.91, 2.32], "species'_gain_of_bader_electrons_with_the_hole": 0.17, "correction_for_the_hole's_images_already_included_eV": 2.92}}, {"line": "N 1s", "atom": "N2", "which_is": "N in SiMe2(NMe2)2, bonded to 2 C and Si, and to Cu of the surface", "atoms_like_it_with_itself": 1, "bond_lengths_ang": {"C": [1.49, 1.5], "Si": [1.83], "surface Cu": [1.97]}, "height_over_the_clean_face's_outermost_heavy_atom_ang": 1.7, "binding_energy_eV": {"r²SCAN": 404.93, "HSE06": 404.98, "PBEsol": 405.05}, "shifts": [{"from": "free SiMe2(NMe2)2's N bonded to 2 C and Si", "eV": {"r²SCAN": 1.28, "HSE06": 1.3, "PBEsol": 1.24}, "initial-state_part_in_r²SCAN_eV": 3.06, "final-state_part_in_r²SCAN_eV": -1.78}], "in_r²SCAN": {"bader_charge_without_and_with_the_hole_e": [-1.4, -1.28], "species'_gain_of_bader_electrons_with_the_hole": 0.24, "correction_for_the_hole's_images_already_included_eV": 2.76}}, {"line": "C 1s", "atom": "C3", "which_is": "C in SiMe2(NMe2)2, bonded to 3 H and N", "atoms_like_it_with_itself": 4, "bond_lengths_ang": {"H": [1.09, 1.1, 1.1], "N": [1.46]}, "height_over_the_clean_face's_outermost_heavy_atom_ang": 2.1, "binding_energy_eV": {"r²SCAN": 290.88, "HSE06": 290.96, "PBEsol": 290.78}, "shifts": [{"from": "free SiMe2(NMe2)2's C bonded to 3 H and N", "eV": {"r²SCAN": -0.16, "HSE06": -0.09, "PBEsol": -0.24}, "initial-state_part_in_r²SCAN_eV": 1.41, "final-state_part_in_r²SCAN_eV": -1.57}], "in_r²SCAN": {"bader_charge_without_and_with_the_hole_e": [0.36, -0.76], "species'_gain_of_bader_electrons_with_the_hole": 0.14, "range_of_the_like_atoms'_initial-state_shifts_from_this_one_eV": [-0.03, 0.26], "correction_for_the_hole's_images_already_included_eV": 2.78}}, {"line": "N 1s", "atom": "N4", "which_is": "N in SiMe2(NMe2)2, bonded to 2 C and Si", "atoms_like_it_with_itself": 1, "bond_lengths_ang": {"C": [1.46, 1.46], "Si": [1.73]}, "height_over_the_clean_face's_outermost_heavy_atom_ang": 2.2, "binding_energy_eV": {"r²SCAN": 404.0, "HSE06": 404.06, "PBEsol": 404.09}, "shifts": [{"from": "free SiMe2(NMe2)2's N bonded to 2 C and Si", "eV": {"r²SCAN": 0.35, "HSE06": 0.39, "PBEsol": 0.28}, "initial-state_part_in_r²SCAN_eV": 1.79, "final-state_part_in_r²SCAN_eV": -1.44}], "in_r²SCAN": {"bader_charge_without_and_with_the_hole_e": [-1.55, -1.33], "species'_gain_of_bader_electrons_with_the_hole": 0.13, "correction_for_the_hole's_images_already_included_eV": 2.84}}, {"line": "C 1s", "atom": "C5", "which_is": "C in SiMe2(NMe2)2, bonded to 3 H and Si", "atoms_like_it_with_itself": 2, "bond_lengths_ang": {"H": [1.09, 1.09, 1.09], "Si": [1.85]}, "height_over_the_clean_face's_outermost_heavy_atom_ang": 2.9, "binding_energy_eV": {"r²SCAN": 289.71, "HSE06": 289.76, "PBEsol": 289.73}, "shifts": [{"from": "free SiMe2(NMe2)2's C bonded to 3 H and Si", "eV": {"r²SCAN": 0.13, "HSE06": 0.16, "PBEsol": 0.09}, "initial-state_part_in_r²SCAN_eV": 1.37, "final-state_part_in_r²SCAN_eV": -1.24}], "in_r²SCAN": {"bader_charge_without_and_with_the_hole_e": [-0.88, -1.44], "species'_gain_of_bader_electrons_with_the_hole": 0.13, "range_of_the_like_atoms'_initial-state_shifts_from_this_one_eV": [0.0, 0.3], "correction_for_the_hole's_images_already_included_eV": 2.94}}, {"line": "Cu 2p3/2", "atom": "Cu6", "which_is": "surface Cu bonded to O, and to N of the species", "atoms_like_it_with_itself": 1, "bond_lengths_ang": {"O": [1.88], "species N": [1.97]}, "height_over_the_clean_face's_outermost_heavy_atom_ang": -0.3, "binding_energy_eV": {"r²SCAN": 937.73, "HSE06": 937.8, "PBEsol": 937.69}, "shifts": [{"from": "the substrate's own line", "eV": {"r²SCAN": 0.34, "HSE06": 0.34, "PBEsol": 0.29}, "initial-state_part_in_r²SCAN_eV": -0.18, "final-state_part_in_r²SCAN_eV": 0.52}], "in_r²SCAN": {"bader_charge_without_and_with_the_hole_e": [0.53, 1.1], "correction_for_the_hole's_images_already_included_eV": 2.4}}], "agreement_of_the_functionals": {"shifts_whose_sign_they_agree_on": 4, "shifts_whose_sign_they_disagree_on": 0, "other_shifts_within_0.1_eV_of_zero_in_one_or_more": 2, "their_mean_span": "0.08 eV, or 16% of the shifts' mean size"}, "clean_face's_top_atoms'_binding_energies_in_r²SCAN_eV": ["Cu bonded to 2 O, 0.7 Å deep: 937.66", "Cu bonded to O, 1.2 Å deep: 937.54"], "structure": {"about": "In Å, with z along the outward normal. The atoms with lines are numbered, and the rest of the species and the slab's nearest atoms follow.", "cell_ang": [[11.965, 0.0, 0.0], [-5.982, 10.362, 0.0], [0.0, 0.0, 24.0]], "atoms": ["Si1 0.00 0.00 0.00", "N2 -1.46 -0.24 -1.08", "C3 2.51 0.90 -0.61", "N4 1.08 1.21 -0.60", "C5 0.87 -1.62 0.19", "Cu6 -1.18 -0.17 -3.03", "C -0.65 0.53 1.67", "H -1.41 -0.15 2.07", "H 0.19 0.53 2.37", "H -1.08 1.54 1.68", "H 1.75 -1.48 0.82", "H 1.22 -2.04 -0.76", "H 0.23 -2.35 0.68", "C 0.86 2.61 -0.23", "H 1.40 3.26 -0.93", "H -0.19 2.87 -0.30", "H 1.22 2.83 0.78", "H 3.03 1.63 -1.25", "H 2.70 -0.09 -1.02", "H 2.97 0.96 0.39", "C -2.09 -1.55 -0.72", "C -2.48 0.82 -0.80", "H -1.45 -2.37 -1.05", "H -3.06 -1.62 -1.21", "H -2.24 -1.62 0.36", "H -2.82 0.76 0.24", "H -3.35 0.66 -1.45", "H -2.06 1.80 -1.00", "O -1.19 -0.02 -4.90", "O 1.76 -2.26 -2.81", "O -4.60 -1.54 -2.92", "O -1.09 2.95 -2.77", "Cu 3.23 2.50 -3.48", "Cu -3.13 -2.35 -3.61", "Cu -4.56 0.14 -3.58", "Cu 1.92 -0.58 -3.50", "Cu -2.68 2.55 -3.58", "Cu 0.40 2.12 -3.33", "O 4.48 3.57 -2.73", "O 1.94 1.23 -3.85", "O -4.42 1.97 -3.82", "Cu 0.15 -2.75 -3.45", "O 4.41 7.04 -3.82", "Cu 1.51 4.17 -3.90", "Cu 0.23 -0.86 -5.76", "Cu -2.70 -0.74 -5.74", "Cu -1.17 1.65 -5.74", "Cu 4.42 -1.02 -3.91", "Cu 3.25 -3.07 -3.40", "Cu 4.45 5.25 -3.37"]}, "run_times": ["the ground state of a slab in VASP, in PBEsol and then r²SCAN and then HSE06, with its answer to a field (123 atoms): 4,627 s on 16 vCPUs (AMD EPYC).", "a core hole of a slab in VASP, in PBEsol and then r²SCAN and then HSE06, 6 runs (123 atoms): 1,683 to 2,481 s each on 16 vCPUs (AMD EPYC, Intel Xeon)."]}